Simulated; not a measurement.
{"formula": "LaSiP3", "space_group": "P2_1/c", "property": "point defect", "of": {"defect": "O on P's site", "site": ["P", "4e", 0.3213, 0.7099, 0.7429]}, "method": {"name": "HSE06 supercell at one k-point, with the atoms held where r²SCAN left them after a search in PBEsol, and corrected for its size", "program": "VASP 6.6.1, with our DFT code for the band gap and the permittivities, and pydefect 0.10.1 for the correction"}, "notes": ["Only the nearest neighbours are listed, so longer bonds may be left out."], "caution": "Some of these results are doubtful; see the notes after them.", "structure": {"cell": {"a": 4.359, "b": 12.88, "c": 7.904, "beta": 93.62}, "sites": [["La", "4e", 0.1724, 0.1876, 0.0402], ["Si", "4e", 0.4724, 0.5542, 0.82], ["P", "4e", 0.1601, 0.058, 0.4555], ["P", "4e", 0.3213, 0.7099, 0.7429], ["P", "4e", 0.3321, 0.526, 0.3986]], "relaxed_in": "r²SCAN", "starting_structure": "a calculated one from the Open Quantum Materials Database"}, "values": {"host_band_gap_eV": 1.27, "stable_charges": null, "transition_levels": [{"charges": "+1/-1", "above_valence_band_eV": null, "below_conduction_band_eV": null}]}, "ground_state": {"method": "r²SCAN", "program": "our DFT code", "energy_above_hull_meV_per_atom": 5, "magnetic_order": "none"}, "notes_on_the_results": {"notes": ["Charges from +1 to −1 were calculated, in a supercell of 80 atoms whose images lie 11.4 Å apart. There, at one mean-value k-point, away from Γ, VASP relaxed 13 defect structures with PBEsol, and then, with r²SCAN, the best at each charge that the defect held. A relaxation stops, often at its first step in the second functional, once it is predicted to gain under 4 meV more in the first or 8 meV in the second, and that gain is counted. One that runs out of steps may have up to 50 meV left. The size correction (after Kumagai and Oba) uses a static permittivity of 17.0 to 19.3 by axis. Of three sites it is on the one that is lowest at a charge of +1, by 0.68 and 1.06 eV in PBEsol. Its other charges were started only there, and on another site its levels may differ.", "VASP then ran HSE06 on two of the defect's structures and on the perfect cell, with the atoms held. Those are the states that were stable in r²SCAN or might become so, and the hybrid hasn't tested any other charge. The valence-band top is the perfect cell's highest level, moved by r²SCAN's step from its k-point to the true top, and the gap of 1.3 eV is HSE06's by our DFT code.", "As the Fermi level rises through the gap, the defect's charge seems to go from +1 to −1. (+1/−1) isn't settled: at a charge of 0, the search for a trapped electron found only one that has at most a quarter of its orbital on any one atom, and whose depth this method can't give. Whatever that state's energy, the charges +1 and −1 cross 1.15 eV above the valence-band top and 0.13 eV below the conduction-band bottom, so the donor level is at least that deep. The charge of −1 may not be stable at all, since the state at a charge of 0 may lie lower.", "Counting from the valence-band top, the study from r²SCAN's energies, in the same gap, has (+1/−1) unsettled at 1.17 eV.", "At a charge of +1, it has 1 Si at 1.65 Å, where P had 1 Si at 2.19 Å, and lies 1.0 Å off the site, and one P atom has moved 1.3 Å towards the defect's site. At a charge of −1, it has 1 Si at 1.74 Å, where P had 1 Si at 2.19 Å, and lies 1.2 Å off the site.", "Much of the conduction-band bottom lies on La, whose 4f levels r²SCAN misplaces, so the defect's levels are less sure than usual.", "The remaining notes are on the crystal's structure and ground state.", "The crystal lies 5 meV per atom above another structure of this formula, one from the Materials Project in space group Pna2_1.", "At its size, the gap in r²SCAN is typically 20 to 40% too narrow, by our tests, and can be under half the real one."], "on_the_method": {"known_error": "Twenty donors' levels were 0.13 eV from measured ones on average, but the eight deeper than 0.1 eV were 0.3 off and the worst 1.2."}}, "run_times": {"this_property": ["Our DFT code, r²SCAN single point (20 atoms, 24 k-points): 12 s on 4 vCPUs (AMD EPYC).", "Our DFT code, HSE06 single point with band energies (20 atoms, 54 k-points, bands at 5 k-points): 4.9 min on 32 vCPUs (AMD EPYC).", "Our DFT code, r²SCAN single point with band energies (20 atoms, 48 k-points, bands at 4 k-points): 16 s on 4 vCPUs (AMD EPYC).", "Our DFT code, r²SCAN DFPT Γ-point phonons, permittivity and Born charges with their ground state (20 atoms, 56 k-points, further k-points of its own for the field's response): 2.0 min on 16 vCPUs (AMD EPYC).", "pydefect, finite-size charge corrections, 17 runs: 2 to 5 s each on 4 vCPUs, summing to 47 s.", "Its runs, timed or not, include those on the perfect crystal, and the semilocal search for the defect's structures."]}}